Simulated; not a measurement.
{"formula": "La2Ag3ZnAl4", "space_group": "P-4m2", "property": "Bader charges", "method": {"name": "r²SCAN, with Bader's analysis of the density", "program": "our DFT code", "known_error": "In our tests on over 100 crystals, our DFT code's and VASP's mean charges of an element differed by 0.01 e in the median, and by about 0.3 e at most, in perchlorates, where our DFT code's match a calculation with all the electrons."}, "notes": ["Sites are numbered by element in the order of the structure's list, and are given only where an element's atoms differ by 0.05 e or more.", "A Bader charge is not an oxidation state: in a salt it's usually smaller, and in an alloy it also counts how the atoms share the space.", "Our own script averages the atoms' charges, and gives any maximum of the density on a bond between two like atoms of a non-metal or metalloid to those atoms.", "Electrons between the atoms, as in an electride, count as an atom's unless the density has a maximum there."], "values": {"mean_charges_e": {"La": 1.51, "Ag": -1.88, "Zn": -0.83, "Al": 0.86}, "charges_of_unlike_sites_e": {"Ag1": -1.42, "Ag2": -2.1, "Al1": 0.98, "Al2": 0.98, "Al3": 0.73}, "mean_basin_volumes_Å3": {"La": 23.4, "Ag": 28.8, "Zn": 21.4, "Al": 14.0}}, "structure": {"cell": {"a": 4.421, "c": 10.776}, "sites": [["La", "2g", 0, 0.5, 0.2458], ["Ag", "1a", 0, 0, 0], ["Ag", "2g", 0, 0.5, 0.6316], ["Zn", "1b", 0.5, 0.5, 0], ["Al", "1c", 0.5, 0.5, 0.5], ["Al", "1d", 0, 0, 0.5], ["Al", "2g", 0, 0.5, 0.8701]], "relaxed_in": "r²SCAN", "starting_structure": "a calculated one from the Alexandria database"}, "ground_state": {"method": "r²SCAN", "program": "our DFT code", "energy_above_hull_meV_per_atom": 26, "magnetic_order": "none"}, "run_times": {"this_property": ["Our DFT code, r²SCAN single point with Bader charges (10 atoms, 432 k-points): 42 s on 4 vCPUs (AMD EPYC)."]}}